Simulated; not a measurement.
{"formula": "Cu3Co3Se8", "space_group": "R-3m", "property": "Bader charges", "method": {"name": "r²SCAN, with Bader's analysis of the density", "program": "our DFT code", "known_error": "In our tests on over 100 crystals, our DFT code's and VASP's mean charges of an element differed by 0.01 e in the median, and by about 0.3 e at most, in perchlorates, where our DFT code's match a calculation with all the electrons."}, "notes": ["Sites are numbered by element in the order of the structure's list, and are given only where an element's atoms differ by 0.05 e or more.", "A Bader charge is not an oxidation state: in a salt it's usually smaller, and in an alloy it also counts how the atoms share the space.", "Our own script averages the atoms' charges, and gives any maximum of the density on a bond between two like atoms of a non-metal or metalloid to those atoms.", "Electrons between the atoms, as in an electride, count as an atom's unless the density has a maximum there."], "values": {"mean_charges_e": {"Cu": 0.48, "Co": 0.6, "Se": -0.4}, "charges_of_unlike_sites_e": {"Cu1": 0.54, "Cu2": 0.46}, "mean_basin_volumes_Å3": {"Cu": 13.6, "Co": 10.2, "Se": 22.6}}, "structure": {"cell": {"a": 7.034, "c": 17.681}, "sites": [["Cu", "3a", 0, 0, 0], ["Cu", "6c", 0, 0, 0.3734], ["Co", "9d", 0.5, 0, 0.5], ["Se", "6c", 0, 0, 0.238], ["Se", "18h", 0.1536, 0.8464, 0.091]], "relaxed_in": "r²SCAN", "starting_structure": "a calculated one from the Alexandria database"}, "ground_state": {"method": "r²SCAN", "program": "our DFT code", "energy_above_hull_meV_per_atom": 23, "magnetic_order": "none"}, "run_times": {"this_property": ["Our DFT code, r²SCAN single point with Bader charges (14 atoms, 7×7×7 k-mesh): 57 s on 4 vCPUs (AMD EPYC)."]}}